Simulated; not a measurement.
{"formula": "SrAl12O19", "space_group": "P6_3/mmc", "property": "large polarons", "method": {"name": "r²SCAN, by Fröhlich's model and Feynman's solution of it, from the band masses, the Born charges and the vibrations at Γ", "program": "dft", "known_error": "In our tests on six simple semiconductors and halides, the electrons' coupling lay within 20% of the value that follows from measurements in five (listed by Devreese, arXiv:cond-mat/0004497) and was half of it in CuCl (whose measured phonon we took from memory), and holes, edges of d or f bands and compounds of Pb, Bi or Po weren't tested."}, "notes": ["Masses are in electron masses, at the polar phonons' energy from each band edge, and α is the Fröhlich coupling. The model leaves out short-range forces, which can trap a carrier whatever its α.", "The remaining notes are on the crystal's structure and ground state.", "The gap in r²SCAN is typically 20 to 30% too narrow, by our tests."], "caution": "Some of these results are doubtful; see the notes after them.", "values": {"electron_frohlich_coupling": null, "electron_polaron_binding_meV": null, "electron_polaron_mass_m_e": null, "hole_frohlich_coupling": null, "hole_polaron_binding_meV": null, "hole_polaron_mass_m_e": null, "mean_longitudinal_polar_phonon_meV": null}, "structure": {"cell": {"a": 5.572, "c": 21.921}, "sites": [["Sr", "2c", "1/3", "2/3", 0.25], ["Al", "2a", 0, 0, 0], ["Al", "2b", 0, 0, 0.25], ["Al", "4f", "1/3", "2/3", 0.5284], ["Al", "4f", "1/3", "2/3", 0.6906], ["Al", "12k", 0.1682, 0.3364, 0.1088], ["O", "4e", 0, 0, 0.1496], ["O", "4f", "1/3", "2/3", 0.0543], ["O", "6h", 0.8184, 0.6368, 0.25], ["O", "12k", 0.1548, 0.3096, 0.552], ["O", "12k", 0.4976, 0.9952, 0.1482]], "relaxed_in": "r²SCAN", "starting_structure": "a calculated one from the Materials Project"}, "ground_state": {"method": "r²SCAN", "program": "dft", "energy_above_hull_meV_per_atom": 0, "magnetic_order": "none"}, "notes_on_the_results": {"notes": ["A vibration at Γ is imaginary, at 114i cm⁻¹, so the crystal would distort. That vibration's kinetic energy is 86% Al.", "ε∞ is 3.09. What follows is for the undistorted crystal, and leaves out any vibration that stays imaginary with the long wave's own field. By the others, 1/ε∞ − 1/ε₀, as a mean over directions, is 0.236. The longitudinal polar modes that screen most lie between 43 and 114 meV. Of all this, only ε∞ counts as a value.", "Electrons, at Γ: the conductivity mass is 0.45, and α uses ⟨√m⟩² = 0.45. Summed over the polar modes, α is 2.09, and with a mean phonon of 84 meV the length √(ħ/2mω) is 10.0 Å. The polaron is bound by 181 meV, and its mass is 0.67. None of these numbers for the electrons counts as a value, since the crystal would distort.", "Holes, at Γ: the conductivity mass is 1.9, and α uses ⟨√m⟩² = 2.3, over 2 bands. Summed over the polar modes, α is 4.89, and with a mean phonon of 83 meV the length √(ħ/2mω) is 4.4 Å. The polaron is bound by 436 meV, and its mass is 22. With the band's anisotropy, the coupling is taken to add to the polaron's mass as α = 6.72 would in a round band. The bands' mixing, which is left out, would make the polaron heavier. By direction and band, the masses run from about 1.1 to 15 or more, so one mass stands for them only roughly. The polaron's mass is unsure, since at so strong a coupling it rises steeply with any error in α, and the carrier may trap itself. None of these numbers for the holes counts as a value, since the crystal would distort."]}, "run_times": {"this_property": ["r²SCAN DFPT Γ-point phonons, permittivity and Born charges with their ground state (64 atoms, 32 k-points, 32-point k-mesh for the field's response in a reduced basis): 23 min on 16 vCPUs (AMD EPYC).", "r²SCAN single point with band energies (64 atoms, 32 k-points, bands at 42 k-points): 34 s on 16 vCPUs (Intel Xeon).", "Together these used 6.4 vCPU-hours."]}}